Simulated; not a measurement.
{"material": "amorphous SiO₂/largely crystalline HfO₂ with an oxide layer of Li, at 10.9×10¹⁴ cations/cm²", "family": "thinner and thicker dipole layers between amorphous silica and largely crystalline hafnia", "design": {"dopant": "Li", "codopant": null, "share": 50, "cations": 12}, "added_cations_1e14_per_cm2": {"Li": 10.88}, "method": "Learned potentials made this structure. NEP89 quenched the two films, and PET-MAD relaxed them, and then, with every mass set to 25 u, melted the middle of the stack at 5000 K, held it at 3200 K for 4.5 ps, cooled it to 1400 K in 9 ps and then to 100 K, and relaxed it. r²SCAN at 500 eV (PAW, Γ point, dipole correction) then relaxed it for up to 12 steps, towards 0.12 eV/Å. Atoms tagged 0 stayed where the potentials put them, and those tagged 2 moved as one body. The undoped stacks' and crystalline oxides' values were calculated beforehand in the DFT code, with the same PAW files. A threshold shift is the vacuum step of a blank, which is the same stack with a layer of HfO₂, less this stack's. The blank's layer has as many cations as this one. What HSE06 adds to the blank is taken from a blank with eight. No cell was tested for whether bonds still join the silica to the hafnia.", "check_against_measurements": "At this dose the method failed its check. With La, Al and Y, mean shifts from the blank were 0.37 V off, where predicting no shift gives 0.29, though the three came out in the measured order. From the stack with no layer, which wasn't the check's zero, they were 0.20 V off. The measured values were interpolated or scaled from other doses, and the other elements and quantities are unchecked at this one. No measured shift was compared for Li.", "limits": "There is no silicon channel, gate metal or fixed charge, and the layer was put at the interface by hand. The potentials have no explicit long-range electrostatics. PET-MAD's energies favour large dipoles more than r²SCAN's do, so it probably exaggerates differences between layers. The slab's free faces can set its gap. The melt's height is fixed by an assumed volume for each oxide, which the added thickness mostly repeats.", "note": "This is one small glass. Its step scatters from glass to glass by 0.6 to 1.2 V, depending on the layer, so only the mean of many is a prediction. A state's shares are as the DFT code divides it among the atoms, and another division would give other shares.", "zero_of_the_shifts": "The blank only adds HfO₂ to HfO₂, which should shift nothing, yet its vacuum step lies 0.41 ± 0.05 V from that of the stack with no layer, for an unknown cause. So the zero of these shifts is unsure by about that much, and those from the blank were mostly more negative than the measured ones.", "threshold_shift_of_all_cells_V": {"mean": -1.073, "standard_error": 0.085, "cells": 125, "mean_from_the_stack_with_no_layer": -0.671}, "r2SCAN": {"vacuum_step_hafnia_less_silica_eV": -0.328, "slab_gap_eV": 4.317, "highest_filled_state_shares": {"Si": 0.05, "O": 0.93, "Hf": 0.0, "Li": 0.01}, "lowest_empty_state_shares": {"Si": 0.0, "O": 0.4, "Hf": 0.6, "Li": 0.0}, "threshold_shift_V": -1.585, "largest_force_left_eV_per_angstrom": 0.118, "dopants": {"Li": {"effective_coordination_number": 2.84, "oxygen_bond_angstrom": 1.968, "share_of_its_oxygens_on_Si": 0.69, "share_of_its_oxygens_on_Hf": 0.45}}, "Si_O_Si_bridges": 43, "oxygens_on_one_Si": 11, "O_O_bonds": 0}, "structure_from_the_learned_potentials": {"cell_angstrom": [10.5, 10.5, 28.0], "elements": "Si O Si O O O O O O Si O O O O Si Si O Si O Si O O O O Si O Si Si O O Si O O Si Si Si O O O Si O Si O O O Si Si Si Si O O O O O O O O O O O Si Si O O Si O O Si O O O O O O O Hf Hf O O Hf O O O Hf O O Hf O Hf O O Hf O Hf O O Hf Hf O O Hf O O Hf O O O O Hf Hf Hf O O O O O Hf O Hf O O O O O O O O Hf Hf O O O Hf Hf Hf O O O O O O Hf Hf O Li Li Li Li Li Li Li Li Li O Li O O O O Li Li O", "tags": "000101000011010100011110011110011111011001010010000110010001110111100011112121111121212121212111112212112121222211122122222112111221221212221222111111111111111111", "positions_angstrom": [[9.522, 5.212, 6.48], [1.116, 10.161, 7.691], [8.882, 2.516, 6.474], [0.304, 3.044, 11.838], [2.77, 6.05, 5.648], [8.295, 3.185, 12.429], [8.828, 3.955, 5.697], [6.67, 3.954, 9.046], [2.35, 8.626, 5.766], [1.227, 9.735, 6.101], [0.155, 7.966, 12.812], [8.618, 6.946, 14.054], [7.623, 1.512, 6.207], [4.569, 8.296, 10.11], [9.323, 7.994, 6.42], [3.386, 4.412, 9.212], [2.025, 3.406, 5.386], [4.542, 7.228, 8.931], [2.175, 1.933, 7.436], [1.5, 2.688, 10.84], [8.436, 1.021, 10.866], [2.534, 1.69, 11.618], [2.621, 7.28, 12.054], [5.944, 7.46, 8.112], [6.15, 8.318, 6.732], [2.854, 0.325, 9.508], [10.088, 6.568, 13.585], [9.695, 7.773, 9.587], [0.76, 1.736, 9.68], [8.635, 5.38, 7.848], [1.447, 2.0, 5.979], [6.79, 9.6, 10.223], [6.187, 2.32, 11.014], [5.525, 9.175, 11.135], [9.495, 4.033, 11.738], [3.376, 3.529, 14.464], [1.71, 0.561, 5.258], [4.27, 3.087, 9.485], [4.608, 0.042, 11.073], [3.375, 7.465, 6.216], [9.518, 6.581, 5.638], [7.459, 1.846, 11.983], [7.717, 8.217, 6.312], [4.218, 5.753, 9.587], [3.365, 7.484, 7.842], [2.111, 4.739, 6.362], [1.304, 8.028, 11.611], [8.258, 4.146, 8.823], [6.875, 0.624, 7.373], [3.033, 4.495, 7.657], [9.944, 7.774, 7.926], [0.73, 6.122, 14.631], [9.931, 5.391, 12.434], [5.924, 9.937, 6.825], [8.842, 2.826, 8.072], [9.555, 9.43, 9.996], [4.935, 7.755, 5.761], [0.576, 4.932, 6.86], [10.242, 9.147, 5.732], [0.657, 7.414, 10.235], [8.188, 10.254, 9.836], [5.812, 2.698, 9.502], [5.98, 1.523, 8.365], [8.456, 7.117, 10.288], [2.935, 0.067, 11.351], [9.074, 4.238, 10.198], [5.886, 8.457, 12.484], [1.67, 0.915, 8.589], [10.326, 1.927, 6.102], [8.086, 10.448, 8.218], [2.121, 4.073, 10.21], [1.515, 9.658, 11.259], [6.649, 1.231, 16.864], [10.091, 6.436, 17.062], [1.429, 4.674, 22.737], [1.251, 10.441, 17.35], [8.435, 6.119, 21.207], [3.454, 4.08, 12.976], [6.677, 6.378, 16.974], [10.344, 7.604, 18.61], [1.03, 3.829, 18.013], [1.259, 1.099, 19.039], [6.678, 2.283, 20.731], [10.239, 2.53, 18.63], [1.423, 2.23, 22.674], [8.523, 3.767, 18.74], [3.178, 3.526, 22.314], [1.38, 6.359, 19.16], [6.679, 3.533, 22.318], [4.561, 4.132, 15.418], [4.932, 9.924, 22.734], [5.048, 4.948, 17.154], [10.176, 7.526, 20.716], [3.128, 7.228, 18.572], [3.21, 10.0, 12.942], [3.1, 5.897, 17.043], [8.443, 0.084, 17.002], [5.131, 10.326, 17.394], [6.682, 10.253, 20.92], [8.435, 9.931, 22.732], [6.683, 2.484, 18.554], [3.182, 4.997, 20.922], [1.754, 8.601, 18.028], [6.532, 7.566, 18.613], [10.179, 10.252, 20.91], [10.158, 1.355, 16.903], [3.177, 2.276, 20.726], [8.41, 6.639, 18.992], [4.933, 0.867, 21.212], [10.182, 8.78, 22.3], [1.43, 0.864, 21.199], [10.171, 2.28, 20.72], [3.221, 0.513, 16.996], [9.719, 4.114, 16.08], [4.891, 3.522, 18.455], [8.431, 2.238, 22.683], [4.933, 6.115, 21.21], [5.177, 1.001, 19.059], [3.184, 8.778, 22.304], [6.693, 7.531, 20.725], [3.186, 7.524, 20.721], [3.184, 10.249, 20.913], [4.926, 4.676, 22.742], [8.454, 9.759, 15.258], [4.653, 8.592, 18.29], [1.432, 7.483, 22.669], [3.871, 1.955, 14.335], [1.076, 5.066, 16.353], [8.434, 5.074, 17.235], [8.442, 7.487, 22.682], [6.682, 5.004, 20.928], [6.835, 3.837, 16.839], [8.43, 0.871, 21.205], [1.432, 6.11, 21.203], [3.269, 0.15, 14.803], [4.925, 2.233, 22.687], [8.377, 1.173, 18.997], [4.938, 7.484, 22.68], [8.432, 4.681, 22.738], [10.181, 4.998, 20.918], [4.967, 6.211, 19.04], [6.688, 8.781, 22.31], [10.178, 3.527, 22.31], [1.433, 9.924, 22.724], [3.387, 2.347, 18.848], [4.001, 8.09, 12.978], [4.305, 2.435, 12.364], [2.702, 5.476, 12.158], [6.651, 10.042, 14.141], [6.132, 2.607, 15.41], [4.582, 0.018, 9.061], [7.74, 7.33, 12.1], [0.136, 2.57, 15.458], [9.891, 9.39, 17.833], [10.228, 9.377, 14.491], [4.962, 9.805, 15.397], [6.892, 1.092, 13.218], [7.044, 9.254, 17.735], [1.927, 3.567, 15.226], [10.47, 0.261, 10.948], [7.902, 7.941, 15.34], [1.339, 10.218, 15.317]]}, "structure_after_r2SCAN": {"cell_angstrom": [10.5, 10.5, 28.0], "elements": "Si O Si O O O O O O Si O O O O Si Si O Si O Si O O O O Si O Si Si O O Si O O Si Si Si O O O Si O Si O O O Si Si Si Si O O O O O O O O O O O Si Si O O Si O O Si O O O O O O O Hf Hf O O Hf O O O Hf O O Hf O Hf O O Hf O Hf O O Hf Hf O O Hf O O Hf O O O O Hf Hf Hf O O O O O Hf O Hf O O O O O O O O Hf Hf O O O Hf Hf Hf O O O O O O Hf Hf O Li Li Li Li Li Li Li Li Li O Li O O O O Li Li O", "tags": "000101000011010100011110011110011111011001010010000110010001110111100011112121111121212121212111112212112121222211122122222112111221221212221222111111111111111111", "positions_angstrom": [[9.522, 5.212, 6.48], [1.116, 10.161, 7.691], [8.882, 2.516, 6.474], [0.298, 3.016, 11.846], [2.77, 6.05, 5.648], [8.291, 3.205, 12.408], [8.828, 3.955, 5.697], [6.67, 3.954, 9.046], [2.35, 8.626, 5.766], [1.227, 9.735, 6.101], [0.097, 7.956, 12.767], [8.696, 6.774, 14.16], [7.623, 1.512, 6.207], [4.549, 8.282, 10.126], [9.323, 7.994, 6.42], [3.36, 4.421, 9.222], [2.025, 3.406, 5.386], [4.542, 7.228, 8.931], [2.175, 1.933, 7.436], [1.5, 2.686, 10.838], [8.389, 0.996, 10.892], [2.528, 1.646, 11.561], [2.574, 7.26, 12.065], [5.944, 7.46, 8.112], [6.15, 8.318, 6.732], [2.873, 0.295, 9.458], [10.132, 6.517, 13.54], [9.684, 7.764, 9.579], [0.75, 1.698, 9.687], [8.635, 5.38, 7.848], [1.447, 2.0, 5.979], [6.778, 9.571, 10.15], [6.174, 2.342, 11.011], [5.524, 9.198, 11.093], [9.507, 4.017, 11.71], [3.368, 3.528, 14.223], [1.71, 0.561, 5.258], [4.26, 3.095, 9.497], [4.645, 0.082, 10.974], [3.375, 7.465, 6.216], [9.518, 6.581, 5.638], [7.438, 1.878, 11.981], [7.717, 8.217, 6.312], [4.232, 5.747, 9.561], [3.365, 7.484, 7.842], [2.111, 4.739, 6.362], [1.285, 8.022, 11.582], [8.258, 4.146, 8.823], [6.875, 0.624, 7.373], [3.033, 4.495, 7.657], [9.944, 7.774, 7.926], [0.916, 5.998, 14.372], [9.922, 5.41, 12.329], [5.924, 9.937, 6.825], [8.842, 2.826, 8.072], [9.542, 9.419, 10.009], [4.935, 7.755, 5.761], [0.576, 4.932, 6.86], [10.242, 9.147, 5.732], [0.638, 7.392, 10.217], [8.181, 10.241, 9.834], [5.8, 2.708, 9.495], [5.98, 1.523, 8.365], [8.429, 7.101, 10.242], [2.95, 0.039, 11.256], [9.096, 4.206, 10.174], [5.937, 8.508, 12.446], [1.67, 0.915, 8.589], [10.326, 1.927, 6.102], [8.086, 10.448, 8.218], [2.044, 4.03, 10.099], [1.51, 9.637, 11.191], [6.67, 1.239, 16.532], [10.175, 6.401, 16.752], [1.436, 4.703, 22.389], [1.244, 10.448, 17.047], [8.441, 6.148, 20.859], [3.217, 4.038, 12.72], [6.696, 6.44, 16.605], [10.367, 7.612, 18.274], [1.196, 3.764, 17.834], [1.224, 1.1, 18.708], [6.684, 2.312, 20.383], [10.22, 2.555, 18.275], [1.429, 2.26, 22.326], [8.523, 3.816, 18.412], [3.185, 3.556, 21.965], [1.404, 6.358, 18.806], [6.686, 3.562, 21.969], [4.535, 4.326, 15.014], [4.939, 9.954, 22.386], [5.102, 4.984, 16.773], [10.183, 7.555, 20.368], [3.152, 7.259, 18.249], [3.276, 9.922, 12.787], [3.123, 5.93, 16.723], [8.452, 0.089, 16.672], [5.153, 10.344, 17.125], [6.689, 10.282, 20.572], [8.442, 9.96, 22.383], [6.687, 2.523, 18.199], [3.189, 5.026, 20.574], [1.761, 8.607, 17.705], [6.544, 7.578, 18.277], [10.185, 10.282, 20.562], [10.157, 1.352, 16.569], [3.184, 2.305, 20.378], [8.427, 6.652, 18.629], [4.939, 0.897, 20.863], [10.189, 8.809, 21.952], [1.437, 0.894, 20.851], [10.178, 2.309, 20.372], [3.227, 0.509, 16.722], [9.827, 4.024, 15.927], [4.897, 3.545, 18.054], [8.437, 2.267, 22.335], [4.939, 6.145, 20.862], [5.206, 1.044, 18.73], [3.19, 8.808, 21.956], [6.699, 7.56, 20.377], [3.192, 7.554, 20.373], [3.191, 10.278, 20.565], [4.933, 4.706, 22.394], [8.433, 9.734, 14.939], [4.676, 8.621, 18.024], [1.438, 7.512, 22.321], [3.978, 1.993, 14.107], [1.193, 5.019, 16.24], [8.46, 5.1, 16.876], [8.448, 7.516, 22.334], [6.688, 5.033, 20.58], [6.869, 3.865, 16.47], [8.437, 0.901, 20.857], [1.438, 6.14, 20.855], [3.295, 0.208, 14.597], [4.932, 2.263, 22.339], [8.388, 1.195, 18.646], [4.944, 7.513, 22.332], [8.438, 4.711, 22.39], [10.188, 5.027, 20.569], [4.99, 6.218, 18.682], [6.694, 8.81, 21.962], [10.184, 3.556, 21.961], [1.44, 9.954, 22.376], [3.28, 2.531, 18.498], [3.999, 8.062, 12.943], [4.261, 2.492, 12.126], [2.243, 5.598, 12.78], [6.598, 9.965, 13.921], [6.335, 2.292, 14.887], [4.607, 0.066, 9.001], [7.744, 7.274, 12.027], [0.212, 2.555, 15.147], [9.898, 9.375, 17.472], [10.229, 9.374, 14.262], [4.958, 9.786, 15.141], [6.861, 1.2, 13.262], [7.053, 9.262, 17.405], [1.98, 3.485, 15.087], [10.488, 0.246, 10.94], [7.794, 7.929, 15.202], [1.341, 10.286, 15.008]]}, "run_times": ["melt and quench of 2 cells with the learned potential PET-MAD, 64 runs (162 atoms): 2,382 to 5,534 s each on 4 vCPUs (AMD EPYC, Intel Xeon).", "r²SCAN relaxation, 125 runs (162 atoms): 84 to 815 s each on 16 vCPUs (AMD EPYC, Intel Xeon).", "HSE06 single point, 4 runs (162 atoms): 413 to 590 s each on 16 vCPUs (AMD EPYC)."]}